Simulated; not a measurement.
{"formula": "NaAg2Br4", "space_group": "Imma", "property": "relaxed structure and formation energy", "method": {"name": "r²SCAN+rVV10", "program": "dft"}, "notes": ["A learned potential took the relaxation's first steps, and DFT finished it. No distortion of lower symmetry was looked for, except any that an order of spins or orbitals brings, so the crystal may be unstable against one.", "The hull is built from a list of measured and predicted phases of these elements, in the same method. Most of those were relaxed by a learned potential and then loosely by DFT, which in a few left the potential's cell as it was.", "In our tests the cohesive energies of 22 transition metals missed by 0.4 eV per atom on average, and a compound carries its elements' errors in proportion.", "The states at the Fermi level are averaged over about 0.1 eV.", "A label such as Ag1 counts that element's sites, in the structure's order.", "The formation energy is relative to bcc Na, fcc Ag and solid Br₂."], "caution": "Some of these results are doubtful; see the notes after them.", "structure": {"cell": {"a": 8.232, "b": 8.994, "c": 9.546}, "sites": [["Na", "4a", 0, 0, 0], ["Ag", "4c", 0.25, 0.25, 0.25], ["Ag", "4e", 0, 0.25, 0.7097], ["Br", "8h", 0, 0.0434, 0.2913], ["Br", "8i", 0.2233, 0.25, -0.0429]], "relaxed_in": "r²SCAN+rVV10", "before_relaxation": {"source": "a calculated one from the Alexandria database", "space_group": "Imma", "cell": {"a": 8.515, "b": 8.516, "c": 11.396}, "sites": [["Na", "4a", 0, 0, 0], ["Ag", "4c", 0.25, 0.25, 0.25], ["Ag", "4e", 0, 0.25, 0.6168], ["Br", "8h", 0, 0.0148, 0.2571], ["Br", "8i", 0.2397, 0.25, 0.0184]]}}, "values": {"formation_energy_eV_per_atom": -0.752, "energy_above_hull_meV_per_atom": 27, "cohesive_energy_eV_per_atom": 2.67, "band_gap_eV": 0.0, "states_at_fermi_level_per_eV_per_atom": 0.58, "unenhanced_sommerfeld_coefficient_mJ_per_K2_per_mol_of_atoms": 1.37, "density_g_per_cm3": 5.25, "volume_Å3_per_atom": 25.24, "magnetic_order": "none", "dimensions_of_bonding": 3, "is_polar": false, "nearest_neighbours_Å": {"Ag–Br": 2.64, "Na–Br": 2.81}, "neighbours": {"Na": "6 Br (2 at 2.81 and 4 at 2.93 Å) [NaBr₆ octahedron, angles 78 to 102°]", "Ag1": "6 Br at 2.80 Å [AgBr₆ octahedron, angles 83 to 97°]", "Ag2": "6 Br (2 at 2.64, 2 at 2.78 and 2 at 2.99 Å) [AgBr₆ octahedron, uneven bonds, angles 76 to 110°]", "Br1": "3 Ag (1 at 2.64 and 2 at 2.80 Å) and 1 Na at 2.81 Å", "Br2": "3 Ag (1 at 2.78, 1 at 2.80 and 1 at 2.99 Å) and 2 Na at 2.93 Å"}, "shortest_distances_of_other_pairs_Å": {"Na–Ag": 3.57}, "lowest_mixture_of_other_formulas": [{"formula": "Ag3Br4", "space_group": "C2/m", "share_of_atoms": 0.667, "formation_energy_eV_per_atom": -0.397, "structure_is_by_analogy": true}, {"formula": "NaBr", "space_group": "Fm-3m", "share_of_atoms": 0.286, "formation_energy_eV_per_atom": -1.8, "structure_is_from": "the Materials Project"}, {"formula": "Br2", "share_of_atoms": 0.048}], "energy_above_that_mixture_meV_per_atom": 27}, "notes_on_the_results": {"notes": ["The crystal's relaxation moved far from the starting structure.", "Through its 6 Br, Na shares faces with 2 Ag, edges with 2 Na and 4 Ag, and corners with 4 Ag. Through its 6 Br, Ag1 shares edges with 4 Na and 2 Ag, and corners with 8 Ag (Ag–Br–Ag 120 to 147°). Through its 6 Br, Ag2 shares faces with 2 Na, edges with 2 Ag, and corners with 4 Na and 8 Ag (Ag–Br–Ag 120 to 147°).", "No lower state came from starting with parallel or opposed spins.", "By the formula's charges, there are holes on its Ag or its anions, which r²SCAN+rVV10 may spread too far. So the real crystal may have moments or a gap, as most other salts with such holes do in our calculations."], "on_the_method": {"known_error": "On compounds with a large volume per atom in our tests, it missed measured formation enthalpies by 0.06 eV per atom and volumes by 1.7% on average. Its competing phases and elements may have used any of our builds. Put on one zero, their energies agreed within 0.13 meV per atom in nine of ten, but about one magnetic run in fifty ended in another state."}}, "run_times": {"relaxation_and_ground_state": ["The learned potential PET-MAD, first guess at the structure, which DFT may not use (14 atoms): 13 s on 4 vCPUs (AMD EPYC).", "r²SCAN+rVV10 single point, 3 runs (14 atoms): from 6 s (4×4×4 k-mesh, light settings) to 9 s (3×3×3 k-mesh, spin-polarised) on 4 vCPUs (AMD EPYC), summing to 21 s.", "r²SCAN+rVV10 single point, 14 runs: from 5 s (14 atoms, 4×4×4 k-mesh, spin-polarised, light settings) to 20 s (28 atoms, 36 k-points, spin-polarised, light settings) on 16 vCPUs (Intel Xeon), summing to 2.8 min.", "r²SCAN+rVV10 relaxation, 3 runs (14 atoms): from 18 s (108 k-points, 5 steps) to 88 s (5×5×5 k-mesh, spin-polarised, 17 steps) on 16 vCPUs, summing to 2.4 min.", "r²SCAN+rVV10 single point with band energies (14 atoms, 5×5×5 k-mesh, bands at 153 k-points): 11 s on 16 vCPUs (Intel Xeon).", "Together these used 88 vCPU-minutes."]}}